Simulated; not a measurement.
{"formula": "Zr2Zn", "space_group": "Cmcm", "property": "orbital make-up of the electronic states", "method": {"name": "r²SCAN, with Löwdin's projections of the states", "program": "our DFT code", "known_error": "In our tests on 61 crystals, our DFT code and VASP agreed within 0.05 eV on a centre and 1 point on a share nine times in ten, but another choice of orbitals often changes a share by 10 to 60% of itself, and typically moves a centre by 0.1 eV, or by 0.3 for an early metal's d and 0.7 for a metal's p."}, "notes": ["Our DFT code projects the states on free atoms' orbitals, made orthogonal by Löwdin's method, and our own script averages over energy, so counts and shares are approximate.", "A shell's centre is the mean energy of the middle 80% of its filled states, over all its element's atoms, and its marks are the means around their 10% and 90% points. Its count includes its share of the bonds, so a formally empty shell has one too.", "In our tests against measurement (in arXiv:1505.05245 and arXiv:2007.11150), r²SCAN put the d states of Zn and Cd 1.6 to 3.2 eV too high.", "Energies are from the Fermi level, and states are counted down to −17 eV. A shell may have gaps between its marks, so its centre is a mean and needn't be a level. Weight in a distant band can pull a mark far out, and the centre too.", "Densities of states are of both spins, and are converged to about 5%, except beside narrow peaks and in dips. Those at the Fermi level are averaged over about 0.1 eV, so beside a steep edge they take in its tail.", "The rest of the states lies in shells that aren't named, such as most elements' outer s, or in no orbital, as between the atoms. Most metals' empty p shells aren't projected on, so their neighbours' counts and shares take in part of that weight."], "values": {"filled_shells": {"Zr 4d": {"electrons_per_atom": 3.3, "centre_eV": -1.41, "lower_mark_eV": -3.7, "upper_mark_eV": -0.3}, "Zn 3d": {"electrons_per_atom": 9.9, "centre_eV": -7.03, "lower_mark_eV": -7.1, "upper_mark_eV": -6.9}}, "states_at_the_fermi_level_per_eV_per_atom": 0.73, "mean_states_per_eV_per_atom_in_ranges_from_the_fermi_level": {"−1.5 to 0 eV": 1.03, "−0.3 to 0 eV": 0.79, "0 to 0.3 eV": 0.83, "0 to 1.5 eV": 0.76}, "shares_at_the_fermi_level_percent": {"Zr 4d": 80, "Zn 3d": 1, "the rest": 20}, "states_at_the_fermi_level_per_eV_per_atom_of_its_element": {"Zr 4d": 0.87, "Zn 3d": 0.015}}, "structure": {"cell": {"a": 3.897, "b": 13.925, "c": 4.423}, "sites": [["Zr", "4c", 0, 0.0768, 0.25], ["Zr", "4c", 0, 0.7647, 0.25], ["Zn", "4c", 0, 0.4155, 0.25]], "relaxed_in": "r²SCAN", "starting_structure": "a calculated one from the Alexandria database"}, "ground_state": {"method": "r²SCAN", "program": "our DFT code", "energy_above_hull_meV_per_atom": 57, "magnetic_order": "none"}, "notes_on_the_results": {"notes": ["Within 1.5 eV of the Fermi level the density of states, per eV and atom and averaged over about 0.1 eV, is highest (1.49) at −0.80 eV. It stays above half of that from −1.83 to −0.12 eV, which reaches beyond those 1.5 eV. Within 1.5 eV of the Fermi level it is lowest (0.50) at +1.40 eV.", "The remaining notes are on the crystal's structure and ground state.", "Another structure of this formula, one from the Materials Project in space group I4/mmm, lies 39 meV per atom below the crystal."]}, "run_times": {"this_property": ["Our DFT code, r²SCAN single point with density of states (6 atoms, 800 k-points, 4,860-point k-mesh for the density of states): 38 s on 16 vCPUs (Intel Xeon)."]}}